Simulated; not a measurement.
{"formula": "Ba3La4O9", "space_group": "R3", "property": "surface energy and band edges", "of": {"face": "(0 0 0 1)", "terminations": ["La, with 3 O at 1.26 Å beneath it as cut", "La, with 3 O at 1.09 Å beneath it as cut"]}, "method": {"name": "r²SCAN on a slab", "program": "dft"}, "notes": ["Those differ slightly, which adds to the error of any difference between the runs, and can by itself fail a check.", "The cut breaks 17.1 La–O (2.58 to 2.72 Å) bonds per nm², for the two new faces together.", "The slab's two sides differ, so its energy and stress are their means, and any pair of numbers is in the order of the terminations.", "The slab is bare and stoichiometric. A learned potential (PET-OMat) chose its cut.", "The remaining notes are on the crystal's structure and ground state.", "The gap in r²SCAN is typically 20 to 30% too narrow, by our tests."], "caution": "Some of these results are doubtful; see the notes after them.", "values": {"mean_surface_energy_J_per_m2": null, "ionisation_energy_eV": null, "electron_affinity_eV": null}, "structure": {"cell": {"a": 6.364, "c": 27.08}, "sites": [["Ba", "3a", 0, 0, 0], ["Ba", "3a", 0, 0, 0.1722], ["Ba", "3a", 0, 0, 0.5729], ["La", "3a", 0, 0, 0.305], ["La", "3a", 0, 0, 0.4324], ["La", "3a", 0, 0, 0.7401], ["La", "3a", 0, 0, 0.8691], ["O", "9b", 0.0183, 0.6154, 0.0333], ["O", "9b", 0.0732, 0.3376, 0.92], ["O", "9b", 0.0776, 0.7357, 0.4791]], "relaxed_in": "r²SCAN", "starting_structure": "a calculated one from the Alexandria database", "slab": {"atoms": 48, "thickness_A": 27.1, "surface_cell": {"a": 6.36, "b": 6.36, "gamma": 120.0}}}, "ground_state": {"method": "r²SCAN", "program": "dft", "energy_above_hull_meV_per_atom": 55, "magnetic_order": "none"}, "notes_on_the_results": {"notes": ["As cut, the slab has an electric field inside, from a polar cut or from charge that passes between its sides, and it wasn't relaxed. Another termination of this face needn't have one. Such a field tilts a slab's levels, and makes its energy depend on its thickness. So its figures are unreliable, and none is given as a value."], "on_the_method": {"known_error": "None applies, since it gives no value."}}, "run_times": {"this_property": ["The learned potential PET-OMat, first guess at the structure, which DFT may not use (16 atoms): 8 s on 4 vCPUs (Intel Xeon).", "The learned potential PET-OMat, screening and relaxations of candidate slabs, 6 runs (at most 128 atoms): from 1.7 min (1 face) to 11 min (15 faces) on 16 vCPUs (AMD EPYC), summing to 26 min.", "r²SCAN single point, 2 runs (48 atoms, cell with vacuum): 77 s (16 k-points) and 3.3 min (81 k-points) on 16 vCPUs (AMD EPYC).", "r²SCAN single point, 4 runs (16 atoms): from 25 s (48 k-points) to 35 s (60 k-points) on 4 vCPUs (AMD EPYC), summing to 1.9 min.", "r²SCAN single point, 20 runs: from 20 s (32 atoms, 30 k-points) to 8.6 min (96 atoms, 30 k-points, cell with vacuum) on 16 vCPUs (AMD EPYC), summing to 54 min.", "r²SCAN single point, 3 runs (cell with vacuum): from 7.2 min (128 atoms, 27 k-points) to 8.7 min (160 atoms, 25 k-points) on 32 vCPUs (AMD EPYC), summing to 24 min.", "r²SCAN single point (16 atoms, 648 k-points): 53 s on 16 vCPUs (AMD EPYC).", "r²SCAN single point, 3 runs: from 12 s (16 atoms, 44 k-points) to 70 s (32 atoms, 28 k-points) on 4 vCPUs, summing to 1.9 min.", "r²SCAN single point with band energies (16 atoms, 25 k-points, bands at 1 k-point): 10 s on 4 vCPUs (AMD EPYC).", "HSE06 single point with band energies (16 atoms, 25 k-points, bands at 2 k-points): 17 s on 16 vCPUs (AMD EPYC).", "Together these used 36 vCPU-hours.", "These runs were for 11 cuts of its faces together."]}}